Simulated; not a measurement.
{"formula": "Zr3Pd2ZnAl3", "space_group": "P-62m", "property": "Bader charges", "method": {"name": "r²SCAN, with Bader's analysis of the density", "program": "our DFT code", "known_error": "In our tests on over 100 crystals, our DFT code's and VASP's mean charges of an element differed by 0.01 e in the median, and by about 0.3 e at most, in perchlorates, where our DFT code's match a calculation with all the electrons."}, "notes": ["A Bader charge is not an oxidation state: in a salt it's usually smaller, and in an alloy it also counts how the atoms share the space.", "Our own script averages the atoms' charges, and gives any maximum of the density on a bond between two like atoms of a non-metal or metalloid to those atoms.", "Electrons between the atoms, as in an electride, count as an atom's unless the density has a maximum there."], "structure": {"cell": {"a": 7.348, "c": 3.388}, "sites": [["Zr", "3f", 0.3851, 0, 0], ["Pd", "2d", "1/3", "2/3", 0.5], ["Zn", "1a", 0, 0, 0], ["Al", "3g", 0.7283, 0, 0.5]], "relaxed_in": "r²SCAN", "starting_structure": "a calculated one from the Alexandria database"}, "values": {"mean_charges_e": {"Zr": 1.48, "Pd": -2.13, "Zn": -1.73, "Al": 0.52}, "mean_basin_volumes_Å3": {"Zr": 14.9, "Pd": 24.9, "Zn": 21.8, "Al": 14.1}}, "ground_state": {"method": "r²SCAN", "program": "our DFT code", "energy_above_hull_meV_per_atom": 95, "magnetic_order": "none"}, "run_times": {"this_property": ["Our DFT code, r²SCAN single point with Bader charges (9 atoms, 735 k-points): 34 s on 4 vCPUs (AMD EPYC)."]}}